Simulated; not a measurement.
{"property": "charge levels of a point defect", "host": "rock-salt MgO", "formula": "MgO", "space_group": "Fm-3m", "defect": "Li on a site of Mg", "symbol": "Li_Mg", "method": "The defects' values and the gaps are calculated by DFT, and not measured. The main ones are the hybrid HSE06's, with PBE0's and r²SCAN's beside them where those were obtained. The program is the DFT code, a plane-wave PAW code, at 420 eV, with one mean-value k-point in each supercell. In every functional the cell is held at r²SCAN's lattice, and the host's sites and the distances between them are r²SCAN's. At each charge r²SCAN relaxed many starts in the small cell (sites, bonds made or broken, spins and random moves), and the best of those in the main cell. HSE06 then relaxed the best few at the charges that might be stable, with further starts where a carrier might settle on one atom. PBE0, whose gap is wider, relaxed HSE06's lowest states again. Charged cells have Kumagai and Oba's correction (Phys. Rev. B 89, 195205), by our own code, with the static permittivity. Band edges are the perfect crystal's in the same functional, a hybrid's from a coarse mesh plus r²SCAN's change to a fine one, and they aren't shifted to the measured gap. As a check of the size, r²SCAN's lowest structures were relaxed again in the large cell. There is no spin–orbit coupling, dispersion term or vibrational energy. Each run's spin is collinear and fixed. Open shells with no net spin were tried only on dangling bonds in a covalent crystal, or where some moments had turned over by themselves. Holes on separate anions were mostly tried only with parallel spins, so their net spin is undecided.", "known_error": "Against 60 measured levels of pairs, most of them in Si and none a deep one in an oxide, this method's HSE06 missed by 0.09 eV on average and by at most 0.42, so close levels or spins may be in the wrong order, and 14 of the 60 came out metastable or at or beyond a band's edge. Against 18 measured binding energies HSE06 missed by 0.21 eV on average and by at most 0.74, nearly always binding too strongly. Other functionals' values weren't checked against measurements. Levels in wide-gap oxides and nitrides are probably less sure, since they move with the share of exact exchange. The large cell moved about 95% of r²SCAN's levels and bindings by 0.09 eV or less, though it tends to move a layered host's further. Searching 61 defects again, with three times the random moves, found a lower state in HSE06 for 5 of them, by 0.2 to 0.5 eV, and at 7 of 183 stable charges.", "definitions": "Each charge has the lowest sites, shape and spin that were found for it, so a level may join states on unlike sites. Levels are thermodynamic. Stable charges, structures and unlabelled values are HSE06's. A level at or just beyond an edge is of a localised state, and may lie inside the real gap, above all where HSE06's is too narrow. Another functional's values are for the same charges, from its own valence band, and may lie outside its own gap. They're left out where no such state was obtained in it, or its lowest isn't counted. A state isn't counted if a carrier has over 30% of its weight spread on the far half of the atoms, so shallow, hydrogen-like levels are missing, and such a donor or acceptor shows as charged across the gap. Nor is one in which the host breaks down at an extreme charge, by joining its anions with more holes than the parts bring or by further atoms leaving their sites, though most that have a milder charge's shape do count, as do most pairs with v_O at +2. Such states weren't searched in full. A state's energy is its cell's less the perfect cell's, with its electrons exchanged at the valence band's top and no reservoir for its atoms. Its nearest atoms are in Å from its middle. An atom's moment is the spin in its share of the cell, which can be a neighbour's dangling bond's. A small v is a vacancy.", "notes_with_values_in_HSE06_unless_they_name_another_method": [], "band_gap_eV": {"HSE06": 6.54, "PBE0": 7.28, "r2SCAN": 5.68}, "stable_charges_in_HSE06": [1, 0, -1], "charge_transition_levels": [{"transition": "(+1/0)", "above_valence_band_eV": {"HSE06": 0.03, "PBE0": 0.39}, "below_conduction_band_in_HSE06_eV": 6.51}, {"transition": "(0/-1)", "above_valence_band_eV": {"HSE06": 0.38, "PBE0": 0.74}, "below_conduction_band_in_HSE06_eV": 6.16}], "states": [{"method": "HSE06", "charge": 2, "stable_for_fermi_levels_eV": null, "net_spin_μB": 3, "structure": "One Li lies 0.34 Å from a 6-fold site of Mg, with 6 O at 1.93 to 2.30 Å. Its largest moments, in μB, are 0.64 on O, 0.62 on O, 0.62 on O, 0.16 on O, 0.14 on O and 0.13 on O.", "energy_eV": {"HSE06": 1724.05}, "of_which_Kumagai_Oba_correction_eV": 0.473}, {"method": "HSE06", "charge": 1, "stable_for_fermi_levels_eV": [0.0, 0.03], "net_spin_μB": 2, "structure": "One Li lies on a 6-fold site of Mg, with 6 O at 1.95 to 2.31 Å. Its largest moments, in μB, are 0.65 on O, 0.65 on O, 0.20 on O and 0.10 on O.", "energy_eV": {"HSE06": 1723.667}, "of_which_Kumagai_Oba_correction_eV": 0.077, "nearest_atoms": ["Li 0.00 0.00 0.00", "O -0.21 1.94 -0.04", "O 1.94 -0.21 -0.04", "O -0.21 -0.22 2.07", "O -0.22 -0.22 -2.13", "O -2.30 -0.22 -0.04", "O -0.22 -2.30 -0.04", "Mg 1.90 1.90 -0.04", "Mg -0.20 1.89 2.04", "Mg 1.89 -0.20 2.04", "Mg 1.90 -0.21 -2.11", "Mg -0.20 1.90 -2.11"], "next_state_found": {"method": "HSE06", "higher_by_eV": {"HSE06": 0.11}, "net_spin_μB": 2, "structure": "One Li lies on a 6-fold site of Mg, with 6 O at 2.11 to 2.13 Å. Its largest moments, in μB, are 0.60 on O and 0.58 on O."}}, {"method": "HSE06", "charge": 0, "stable_for_fermi_levels_eV": [0.03, 0.38], "net_spin_μB": 1, "structure": "One Li lies on a 6-fold site of Mg, with 6 O at 1.97 to 2.30 Å. Its largest moments, in μB, are 0.67 on O.", "energy_eV": {"HSE06": 1723.696}, "of_which_Kumagai_Oba_correction_eV": 0, "nearest_atoms": ["Li 0.00 0.00 0.00", "O 1.97 0.00 0.00", "O -0.20 0.00 2.13", "O -0.20 2.14 0.00", "O -0.20 -2.14 0.00", "O -0.20 0.00 -2.14", "O -2.30 0.00 0.00", "Mg 1.89 0.00 2.08", "Mg 1.89 0.00 -2.08", "Mg 1.89 2.08 0.00", "Mg 1.89 -2.08 0.00", "Mg -0.19 -2.08 2.07", "Mg -0.19 2.08 2.07"]}, {"method": "HSE06", "charge": -1, "stable_for_fermi_levels_eV": [0.38, 6.54], "net_spin_μB": 0, "structure": "One Li lies on a 6-fold site of Mg, with 6 O at 2.16 Å.", "energy_eV": {"HSE06": 1724.075}, "of_which_Kumagai_Oba_correction_eV": 0.251, "nearest_atoms": ["Li 0.00 0.00 0.00", "O 2.16 0.00 0.00", "O 0.00 0.00 2.16", "O 0.00 2.16 0.00", "O 0.00 -2.16 0.00", "O 0.00 0.00 -2.16", "O -2.16 0.00 0.00", "Mg 2.07 0.00 2.07", "Mg 2.07 0.00 -2.07", "Mg 2.07 2.07 0.00", "Mg 2.07 -2.07 0.00", "Mg -2.07 0.00 2.07", "Mg -2.07 0.00 -2.07", "Mg 0.00 -2.07 2.07", "Mg 0.00 2.07 -2.07", "Mg 0.00 2.07 2.07", "Mg -2.07 -2.07 0.00", "Mg 0.00 -2.07 -2.07", "Mg -2.07 2.07 0.00"]}], "search": {"charges_tried": [-3, -2, -1, 0, 1, 2], "r2SCAN_relaxations_in_the_small_cell": 237, "r2SCAN_relaxations_in_the_main_cell": 17, "HSE06_relaxations": 13}, "host_crystal": {"lattice": "relaxed in r²SCAN", "primitive_cell_Å": ["2.1022 -2.1022 0.0000", "-2.1022 0.0000 -2.1022", "2.1022 2.1022 0.0000"], "atoms_Å": ["Mg 0.0000 0.0000 0.0000", "O 2.1022 0.0000 0.0000"], "static_permittivity_in_r2SCAN_xx_yy_zz": [9.8, 9.8, 9.8], "supercells": {"small": {"atoms": 78, "nearest_image_Å": 9.9}, "main": {"atoms": 160, "nearest_image_Å": 12.6, "matrix": [[1, 4, 5], [-1, -2, 3], [3, -2, -1]], "k_point": [0.23, -0.23, -0.25]}, "large": {"atoms": 350, "nearest_image_Å": 16}}}, "run_times": ["search of many r²SCAN relaxations, four at a time, in the small cell, 6 runs (78 atoms): 144 to 961 s each on 16 vCPUs (AMD EPYC).", "r²SCAN relaxation, in the main cell, 18 runs: 42 to 338 s each on 8 vCPUs (AMD EPYC).", "HSE06 band edges, in the primitive cell (2 atoms): 10 s on 32 vCPUs (AMD EPYC).", "r²SCAN band edges, in the primitive cell, 2 runs (2 atoms): 6 to 21 s each on 32 vCPUs (AMD EPYC).", "HSE06 relaxation, in the main cell, 14 runs: 5 to 31 s each on one H100.", "r²SCAN relaxation, in the large cell, 2 runs: 5 to 6 s each on one H100.", "PBE0 relaxation, in the main cell, 5 runs: 5 to 13 s each on one H100.", "PBE0 band edges, in the primitive cell (2 atoms): 7 s on 32 vCPUs (AMD EPYC)."]}